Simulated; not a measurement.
{"formula": "Y5GeSi2", "space_group": "I4/mcm", "property": "electric field gradients and quadrupole couplings", "method": {"name": "r²SCAN", "program": "dft", "known_error": "In our tests on 74 crystals, none a known magnet or with a U, 83 quadrupole couplings lay typically 10% from the measured ones, but small ones can be far off, and in four salts with nearly degenerate d orbitals Fe's Mössbauer splittings were mostly 1.6 to 3 times too large."}, "notes": ["The gradients are for atoms at rest. Vzz is the tensor's principal value of largest size. A coupling is the size of eQVzz/h, for the isotope's tabulated quadrupole moment Q (Stone, IAEA, INDC(NDS)-0833, 2021). A site's number counts its element's sites in the structure's order.", "The gradients are those of the magnetic state, whose order, uneven filling of the orbitals or slight distortion can give a site a gradient or an asymmetry that the structure's symmetry forbids. Where it makes a site's atoms differ, the largest is given. An NQR line leaves out the hyperfine field of that order, which would split it."], "caution": "Some of these results are doubtful; see the notes after them.", "values": {"sites": {"Y1": {"Vzz_1e21_V_per_m2": 13.5, "asymmetry": 0.0}, "Y2": {"Vzz_1e21_V_per_m2": -2.6, "asymmetry": 0.53}, "Ge": {"Vzz_1e21_V_per_m2": 1.87, "asymmetry": 0.0, "Vzz_axis": "along c (towards a neighbouring Y)", "isotope": "73Ge", "quadrupole_coupling_size_MHz": 8.86, "highest_NQR_line_MHz": 1.48}, "Si": {"Vzz_1e21_V_per_m2": 2.98, "asymmetry": 0.48}}}, "structure": {"cell": {"a": 7.596, "c": 13.589}, "sites": [["Y", "4c", 0, 0, 0], ["Y", "16l", 0.1686, 0.6686, 0.1437], ["Ge", "4a", 0, 0, 0.25], ["Si", "8h", 0.3715, 0.8715, 0]], "relaxed_in": "r²SCAN", "starting_structure": "a calculated one from the Alexandria database"}, "ground_state": {"method": "r²SCAN", "program": "dft", "energy_above_hull_meV_per_atom": 59, "magnetic_order": "ferromagnetic"}, "notes_on_the_results": {"notes": ["By Löwdin's projections, Ge's p orbital along the axis of Vzz holds 1.13 electrons, and the two across it 1.15 each on average. These counts move charge from anions to cations, so they compare only between sites with like neighbours, and to about 0.03 electron. In our tests an imbalance of under 0.2 electron followed the gradient poorly.", "At Y1, Y2 and Si, a coarser mesh of k-points may change the gradient by up to a quarter, or by 0.04 × 10²¹ V/m² where it is small.", "The remaining notes are on the crystal's structure and ground state.", "DFT often gives a metal weak moments that the real one lacks, so this one's may not be real."]}, "run_times": {"this_property": ["r²SCAN single point with electric field gradients, 2 runs (16 atoms, spin-polarised): 43 s (245 k-points) and 80 s (600 k-points) on 16 vCPUs (AMD EPYC).", "r²SCAN single point (16 atoms, 245 k-points, spin-polarised): 52 s on 16 vCPUs (AMD EPYC).", "Together these used 47 vCPU-minutes."]}}